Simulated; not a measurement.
{"formula": "CaV3O7", "space_group": "Pnma", "property": "band gap and magnetic moments under pressure", "method": {"name": "r²SCAN+U (U = 1 eV on V), from cells of slightly less and more volume with the shape and atoms relaxed, at 0 K", "program": "dft", "known_error": "In our tests of r²SCAN on nine mostly stiff crystals without moments, the gap's dE/d ln V was on average 1.0 eV from the measured one and its dE/dP 7 meV per GPa, though a soft crystal's error per GPa can be many times that, and those tests say nothing of a magnet's slopes."}, "notes": ["The remaining notes are on the crystal's structure and ground state.", "r²SCAN+U can choose the wrong magnetic order, or give one to a crystal that really has none.", "A U can give moments to a compound with one d electron that really has none, as it does the metal SrVO₃, and VO₂, whose ions really pair."], "caution": "Some of these results are doubtful; see the notes after them.", "structure": {"cell": {"a": 10.5, "b": 10.348, "c": 5.275}, "sites": [["Ca", "4c", 0.0819, 0.25, 0.1941], ["V", "4c", 0.2897, 0.25, 0.7034], ["V", "8d", 0.1863, 0.5213, 0.7123], ["O", "4c", 0.4439, 0.25, 0.6878], ["O", "8d", 0.0397, 0.5677, 0.7307], ["O", "8d", 0.2202, 0.1198, 0.4707], ["O", "8d", 0.2263, 0.1201, 0.9463]], "relaxed_in": "r²SCAN+U (U = 1 eV on V)", "starting_structure": "a measured one from the Crystallography Open Database"}, "values": {"gap_slope_with_pressure_meV_per_GPa": -13.4, "gap_slope_with_log_volume_eV": 0.56, "least_direct_gap_slope_with_log_volume_eV": 0.59, "log_moment_slope_with_log_volume": 0.13, "hydrostatic_bulk_modulus_GPa": 42.0}, "ground_state": {"method": "r²SCAN+U", "program": "dft", "energy_above_hull_meV_per_atom": 0, "band_gap_eV": 2.32, "magnetic_order": "antiferromagnetic", "kind_of_order_is_decided_in_this_method": false}, "notes_on_the_results": {"notes": ["With 2% less and more volume (steps of 0.02 in ln V), and the shape and atoms relaxed, in the same magnetic order, the pressure changes by +0.82 and −0.86 GPa, which is a bulk modulus of 42.0 GPa. Each 1% of volume changes a by 0.87%, b by −0.03% and c by 0.16%.", "The r²SCAN+U gap changes by −13 meV when squeezed and by +10 meV when stretched, so dE/d ln V is 0.56 eV and dE/dP is −13.4 meV per GPa.", "The least direct gap changes by −13 meV when squeezed and by +11 meV when stretched, so its dE/d ln V is 0.59 eV and its dE/dP is −14.2 meV per GPa.", "The integral of the spin density's size, which is 0.33 μB per atom, changes by −0.26% when squeezed and by +0.27% when stretched, so d ln m/d ln V is 0.13.", "A slope of under 1 eV in the volume is within the method's error, so even its sign is unsure.", "The remaining notes are on the crystal's structure and ground state.", "The magnetic order is undecided, since the lowest states are too close to rank with confidence."]}, "run_times": {"this_property": ["r²SCAN+U relaxation in a fixed cell, 7 runs (44 atoms, 72 k-points, spin-polarised): from 1.8 min (2 steps) to 15 min (7 steps) on 16 vCPUs (AMD EPYC), summing to 55 min.", "r²SCAN+U single point with band energies, 3 runs (44 atoms, 72 k-points, bands at 19 k-points, spin-polarised): 2.6 to 3.1 min each on 16 vCPUs (AMD EPYC), summing to 8.4 min.", "Together these used 17 vCPU-hours."]}}